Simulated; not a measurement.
{"formula": "BaMo2TeO9", "space_group": "P2_1", "property": "phonon spectrum", "method": {"name": "harmonic phonons by finite displacements in r²SCAN", "program": "The DFT code for the forces and phonopy 4.13 for the interpolation, with our own scripts for the force constants and sums", "known_error": "In our tests of r²SCAN on insulators without moments, the highest optical frequency at Γ, without any longitudinal shift, was typically 1.3% from the measured one (91 crystals) and the entropy at 298 K 1.2% (62), with nine in ten within about 6 and 4%, but one soft polar mode was 30% too low."}, "notes": ["The force constants are from frozen waves at 8 distinct wavevectors, on a superlattice that is at least 11 Å across.", "The LO–TO splitting is from Born charges and ε∞ found by perturbation theory with r²SCAN.", "The optical frequencies at Γ are without the shift of the longitudinal modes.", "The sums over the modes are given whether or not the crystal survives to each temperature, and leave out anharmonicity and thermal expansion.", "An instability between the calculated wavevectors could be missed, as could a weak one to a uniform strain.", "The Debye temperature is that of a Debye spectrum with the same mean frequency, and can lie far from the usual one, which rests on the sound waves.", "The dispersion's lines are in the reciprocal axes of the conventional cell, and run from Γ up to the wave that doubles the primitive cell. A point with * is interpolated, which is least sure for the lowest branches, and can make a real mode imaginary. At ζ = 0 the longitudinal modes have their shift for that direction.", "Wavevectors q are in the reciprocal axes of the conventional cell.", "The values leave out spin–orbit coupling.", "The remaining notes are on the crystal's structure and ground state.", "In a wide-gap oxide of Ti, V, Nb, Ta, Mo or W, the gap in r²SCAN is typically 0 to 15% below the measured edge of absorption, by our tests."], "structure": {"cell": {"a": 5.566, "b": 7.488, "c": 8.852, "beta": 90.74}, "sites": [["Ba", "2a", 0.2221, 0, 0.4333], ["Mo", "2a", 0.2759, 0.5273, 0.2719], ["Mo", "2a", 0.2893, 0.7065, 0.8254], ["Te", "2a", 0.1168, 0.2682, 0.9227], ["O", "2a", 0.0029, 0.1492, 0.6947], ["O", "2a", 0.0393, 0.4864, 0.8312], ["O", "2a", 0.0484, 0.3492, 0.1289], ["O", "2a", 0.2103, 0.6868, 0.0578], ["O", "2a", 0.211, 0.7237, 0.6343], ["O", "2a", 0.2737, 0.3727, 0.4183], ["O", "2a", 0.4716, 0.9081, 0.8566], ["O", "2a", 0.4844, 0.0495, 0.171], ["O", "2a", 0.4823, 0.6845, 0.3363]], "relaxed_in": "r²SCAN", "starting_structure": "a measured one from the Crystallography Open Database"}, "values": {"has_imaginary_modes": false, "highest_frequency_cm-1": 946, "optical_frequencies_at_gamma_cm-1": [46, 50, 60, 64, 71, 74, 82, 92, 92, 97, 98, 105, 110, 126, 127, 139, 146, 150, 156, 171, 172, 173, 174, 180, 194, 206, 210, 217, 220, 221, 233, 253, 254, 270, 270, 298, 310, 316, 331, 334, 348, 359, 367, 372, 375, 380, 389, 397, 403, 405, 441, 451, 463, 463, 482, 548, 568, 586, 606, 632, 639, 656, 677, 741, 745, 747, 761, 840, 858, 876, 888, 916, 918, 930, 942], "highest_longitudinal_frequency_at_gamma_cm-1": 946, "frequencies_at_zone_boundary_cm-1": {"q = (0, 0, 1/2)": [32, 39, 43, 46, 52, 54, 67, 69, 79, 84, 86, 92, 93, 101, 102, 112, 130, 132, 140, 144, 153, 161, 168, 170, 175, 180, 181, 186, 203, 217, 218, 222, 227, 231, 253, 255, 273, 275, 302, 312, 318, 328, 333, 350, 359, 370, 372, 378, 389, 394, 395, 405, 411, 442, 449, 470, 472, 483, 550, 575, 596, 608, 633, 651, 658, 696, 742, 745, 752, 759, 847, 860, 880, 898, 918, 924, 942, 943], "q = (1/2, 0, 1/2)": [36, 41, 56, 57, 68, 70, 80, 82, 87, 92, 94, 97, 106, 108, 118, 121, 127, 128, 135, 147, 152, 156, 169, 174, 181, 182, 187, 195, 210, 211, 214, 228, 232, 253, 254, 266, 276, 280, 307, 319, 324, 334, 346, 350, 360, 361, 366, 379, 380, 387, 398, 407, 412, 430, 446, 458, 472, 477, 561, 561, 605, 608, 637, 651, 689, 702, 715, 722, 772, 783, 847, 861, 880, 889, 914, 928, 928, 944], "q = (0, 1/2, 0)": [37, 37, 51, 51, 58, 58, 73, 73, 84, 84, 89, 89, 98, 98, 112, 112, 121, 121, 144, 144, 160, 160, 164, 164, 175, 175, 183, 183, 212, 212, 219, 219, 232, 232, 250, 250, 279, 279, 312, 312, 321, 321, 353, 353, 366, 366, 379, 379, 387, 387, 398, 398, 424, 424, 457, 457, 476, 476, 561, 561, 597, 597, 647, 647, 704, 704, 729, 729, 763, 763, 865, 865, 892, 892, 921, 921, 936, 936], "q = (0, 1/2, 1/2)": [41, 41, 52, 52, 65, 65, 69, 69, 79, 79, 91, 91, 105, 105, 110, 110, 118, 118, 144, 144, 160, 160, 164, 164, 175, 175, 184, 184, 211, 211, 220, 220, 234, 234, 249, 249, 278, 278, 314, 314, 325, 325, 349, 349, 364, 364, 371, 371, 395, 395, 399, 399, 423, 423, 458, 458, 477, 477, 560, 560, 597, 597, 646, 646, 709, 709, 720, 720, 763, 763, 860, 860, 888, 888, 922, 922, 940, 940], "q = (1/2, 0, 0)": [41, 55, 58, 60, 68, 70, 77, 84, 84, 90, 91, 103, 106, 110, 117, 122, 125, 129, 138, 143, 153, 157, 162, 175, 182, 186, 192, 193, 205, 209, 212, 231, 237, 254, 255, 265, 277, 280, 303, 316, 322, 335, 347, 353, 356, 364, 370, 376, 380, 382, 396, 409, 410, 430, 445, 458, 476, 478, 559, 562, 602, 612, 638, 653, 688, 698, 717, 724, 771, 785, 851, 864, 866, 892, 914, 928, 930, 943], "q = (1/2, 1/2, 1/2)": [45, 45, 64, 64, 66, 66, 79, 79, 85, 85, 105, 105, 112, 112, 118, 118, 124, 124, 141, 141, 162, 162, 176, 176, 180, 180, 188, 188, 201, 201, 218, 218, 240, 240, 263, 263, 270, 270, 315, 315, 335, 335, 346, 346, 357, 357, 376, 376, 388, 388, 398, 398, 417, 417, 450, 450, 475, 475, 563, 563, 604, 604, 633, 633, 674, 674, 745, 745, 776, 776, 855, 855, 880, 880, 922, 922, 936, 936], "q = (1/2, 1/2, 0)": [48, 48, 62, 62, 71, 71, 78, 78, 87, 87, 101, 101, 113, 113, 123, 123, 125, 125, 144, 144, 154, 154, 173, 173, 182, 182, 190, 190, 197, 197, 223, 223, 244, 244, 263, 263, 270, 270, 311, 311, 336, 336, 346, 346, 364, 364, 376, 376, 385, 385, 394, 394, 416, 416, 451, 451, 475, 475, 561, 561, 600, 600, 635, 635, 675, 675, 745, 745, 778, 778, 852, 852, 883, 883, 918, 918, 939, 939]}, "dispersion_cm-1": {"(ζ, 0, 0)": {"ζ = 0": [0, 0, 0, 46, 58, 60, 66, 74, 81, 82, 92, 92, 98, 100, 105, 112, 126, 127, 139, 146, 151, 157, 171, 173, 174, 174, 180, 197, 206, 214, 217, 220, 226, 236, 253, 268, 270, 289, 298, 311, 316, 334, 346, 348, 366, 372, 372, 380, 382, 389, 400, 403, 405, 441, 456, 463, 475, 482, 548, 579, 606, 617, 632, 650, 656, 700, 741, 747, 754, 769, 840, 871, 876, 892, 918, 921, 942, 943], "ζ = 1/4*": [31, 39, 46, 55, 61, 66, 74, 75, 81, 85, 93, 96, 99, 106, 117, 119, 126, 129, 140, 144, 151, 156, 164, 176, 180, 183, 188, 197, 202, 208, 212, 225, 231, 243, 258, 266, 268, 287, 303, 311, 318, 338, 347, 349, 362, 368, 372, 376, 378, 388, 396, 407, 408, 436, 448, 463, 477, 479, 552, 572, 604, 614, 635, 651, 673, 702, 726, 734, 764, 780, 845, 867, 872, 892, 916, 925, 935, 944], "ζ = 1/2": [41, 55, 58, 60, 68, 70, 77, 84, 84, 90, 91, 103, 106, 110, 117, 122, 125, 129, 138, 143, 153, 157, 162, 175, 182, 186, 192, 193, 205, 209, 212, 231, 237, 254, 255, 265, 277, 280, 303, 316, 322, 335, 347, 353, 356, 364, 370, 376, 380, 382, 396, 409, 410, 430, 445, 458, 476, 478, 559, 562, 602, 612, 638, 653, 688, 698, 717, 724, 771, 785, 851, 864, 866, 892, 914, 928, 930, 943]}, "(0, ζ, 0)": {"ζ = 0": [0, 0, 0, 47, 50, 60, 64, 71, 75, 83, 92, 94, 97, 98, 106, 110, 127, 127, 141, 150, 153, 156, 172, 173, 174, 179, 190, 194, 210, 214, 217, 221, 233, 236, 254, 254, 270, 293, 302, 310, 318, 331, 348, 359, 367, 370, 373, 375, 380, 390, 397, 403, 408, 441, 451, 463, 465, 483, 554, 568, 586, 612, 639, 648, 677, 706, 744, 745, 750, 761, 858, 876, 888, 891, 916, 923, 930, 946], "ζ = 1/4*": [23, 28, 42, 51, 52, 63, 69, 70, 75, 79, 90, 90, 100, 100, 104, 116, 123, 126, 140, 148, 157, 157, 167, 171, 174, 178, 188, 189, 210, 211, 220, 221, 232, 232, 252, 253, 272, 290, 306, 313, 314, 328, 352, 356, 366, 367, 377, 378, 381, 392, 394, 401, 412, 436, 452, 462, 468, 481, 556, 568, 587, 607, 642, 648, 685, 710, 732, 739, 758, 763, 859, 872, 890, 892, 918, 922, 931, 943], "ζ = 1/2": [37, 37, 51, 51, 58, 58, 73, 73, 84, 84, 89, 89, 98, 98, 112, 112, 121, 121, 144, 144, 160, 160, 164, 164, 175, 175, 183, 183, 212, 212, 219, 219, 232, 232, 250, 250, 279, 279, 312, 312, 321, 321, 353, 353, 366, 366, 379, 379, 387, 387, 398, 398, 424, 424, 457, 457, 476, 476, 561, 561, 597, 597, 647, 647, 704, 704, 729, 729, 763, 763, 865, 865, 892, 892, 921, 921, 936, 936]}, "(0, 0, ζ)": {"ζ = 0": [0, 0, 0, 46, 51, 60, 65, 71, 74, 82, 92, 97, 98, 99, 105, 125, 126, 136, 139, 146, 155, 162, 171, 172, 173, 174, 180, 195, 206, 211, 217, 220, 222, 234, 253, 256, 270, 273, 298, 311, 316, 331, 334, 348, 359, 371, 372, 380, 384, 389, 400, 405, 415, 441, 456, 463, 477, 482, 548, 576, 596, 606, 632, 656, 656, 696, 741, 747, 747, 764, 840, 869, 876, 900, 918, 923, 942, 943], "ζ = 1/4*": [20, 24, 40, 46, 48, 57, 62, 70, 76, 82, 90, 95, 96, 100, 105, 121, 128, 132, 142, 144, 154, 160, 169, 172, 174, 177, 180, 189, 206, 214, 217, 221, 225, 233, 253, 256, 271, 274, 300, 311, 317, 330, 333, 349, 360, 370, 372, 379, 387, 390, 399, 405, 413, 441, 452, 466, 475, 483, 549, 575, 596, 607, 632, 653, 658, 696, 741, 745, 750, 762, 843, 864, 879, 899, 918, 923, 942, 943], "ζ = 1/2": [32, 39, 43, 46, 52, 54, 67, 69, 79, 84, 86, 92, 93, 101, 102, 112, 130, 132, 140, 144, 153, 161, 168, 170, 175, 180, 181, 186, 203, 217, 218, 222, 227, 231, 253, 255, 273, 275, 302, 312, 318, 328, 333, 350, 359, 370, 372, 378, 389, 394, 395, 405, 411, 442, 449, 470, 472, 483, 550, 575, 596, 608, 633, 651, 658, 696, 742, 745, 752, 759, 847, 860, 880, 898, 918, 924, 942, 943]}}, "density_of_states": {"bin_width_cm-1": 50, "percent_of_modes": [3, 12, 10, 11, 7, 5, 7, 10, 4, 5, 0, 3, 4, 2, 3, 3, 0, 5, 5]}, "mean_frequency_cm-1": 365, "mean_frequency_by_element_cm-1": {"Ba": 81, "Mo": 271, "Te": 177, "O": 439}, "debye_temperature_of_the_mean_frequency_K": 701, "widest_gap_cm-1": 65, "branch_groups": [{"branches": 58, "range_cm-1": [0, 483], "kinetic_energy_percent": {"O": 62, "Mo": 18, "Ba": 10}}, {"branches": 4, "range_cm-1": [548, 617], "kinetic_energy_percent": {"O": 94}}, {"branches": 8, "range_cm-1": [630, 785], "kinetic_energy_percent": {"O": 90}}, {"branches": 4, "range_cm-1": [840, 901], "kinetic_energy_percent": {"O": 84, "Mo": 16}}, {"branches": 4, "range_cm-1": [914, 946], "kinetic_energy_percent": {"O": 91}}], "zero_point_energy_meV_per_atom": 68.0, "vibrational_free_energy_meV_per_atom": {"50 K": 68, "100 K": 65, "200 K": 53, "298 K": 34, "600 K": -62, "1000 K": -243}, "vibrational_entropy_J_per_K_mol_atoms": {"50 K": 2.5, "100 K": 7.2, "200 K": 15.7, "298 K": 22.5, "600 K": 37.2, "1000 K": 49.2}, "isochoric_heat_capacity_J_per_K_mol_atoms": {"50 K": 4.4, "100 K": 9.3, "200 K": 15.4, "298 K": 18.8, "600 K": 22.8, "1000 K": 24.1}, "isochoric_specific_heat_at_298_K_J_per_g_K": 0.406, "mean_on_site_force_constant_N_per_m": {"Ba": 69, "Mo": 750, "Te": 422, "O": 243}, "rms_displacement_along_one_axis_at_298_K_Å": {"Ba": 0.118, "Mo": 0.084, "Te": 0.087, "O": 0.111}, "rms_displacement_along_one_axis_at_0_K_Å": {"Ba": 0.043, "Mo": 0.036, "Te": 0.035, "O": 0.062}, "rms_displacement_by_axis_at_298_K_Å": {"Ba": {"a": 0.144, "b": 0.108, "c": 0.098}, "Mo": {"a": 0.09, "b": 0.085, "c": 0.076}, "Te": {"a": 0.084, "b": 0.088, "c": 0.09}, "O": {"a": 0.118, "b": 0.11, "c": 0.106}}}, "ground_state": {"method": "r²SCAN", "program": "dft", "energy_above_hull_meV_per_atom": 4, "magnetic_order": "none"}, "notes_on_the_results": {"notes": ["The zone's boundary is listed only where a wave doubles the cell. The softest mode there has 30% of its kinetic energy on Mo, 30% on O, 24% on Te and 15% on Ba, and moves the atoms mostly along a. O moves furthest."]}, "run_times": {"this_property": ["r²SCAN single point, 352 runs: from 9 s (26 atoms, 64 k-points) to 91 s (52 atoms, 32 k-points) on 16 vCPUs, summing to 3.9 h.", "r²SCAN DFPT permittivity and Born charges with their ground state (26 atoms, 24 k-points, further k-points of its own for the field's response): 35 s on 16 vCPUs (Intel Xeon).", "phonopy, phonon spectrum and thermal properties from given force constants (26 atoms): 23 s on 4 vCPUs (Intel Xeon).", "phonopy, phonon density of states from given force constants (26 atoms): 8 s on 4 vCPUs (Intel Xeon).", "phonopy, phonon dispersion from given force constants (26 atoms): 2 s on 4 vCPUs (Intel Xeon).", "Together these used 63 vCPU-hours."]}}